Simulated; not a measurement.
{"formula": "Ba2In2O5", "space_group": "C2/c", "property": "spin–orbit splittings at the band edges", "method": {"name": "r²SCAN with spin–orbit coupling", "program": "dft", "known_error": "In our tests on 11 semiconductors with no atom heavier than tellurium, r²SCAN's split-off energies were typically 5% under the measured ones (in Carrier and Wei, arXiv:cond-mat/0403409), while its gaps are usually too narrow, and its spin splittings have had only one test against measurement (Sakano et al., arXiv:1205.3005)."}, "notes": ["The bands, and so the gap, were made self-consistent with spin–orbit coupling, with no atom moved.", "The crystal has an inversion, which with time reversal keeps every level twofold, so no band's spins are split.", "The remaining notes are on the crystal's structure and ground state.", "The gap of an oxide of Zn, Cd, In or tetravalent Sn in r²SCAN is often half the real one."], "caution": "The crystal's structure or ground state is in some doubt; see the notes after the results.", "values": {"r²SCAN_gap_without_the_coupling_eV": 1.32, "r²SCAN_gap_with_the_coupling_eV": 1.32, "valence_top_at": "Γ", "conduction_bottom_at": "Γ", "valence_spin_splitting_meV": 0, "valence_spin_splitting_coefficient_α_eV_Å": 0, "conduction_spin_splitting_meV": 0, "conduction_spin_splitting_coefficient_α_eV_Å": 0}, "measured": ["Measured on Ba2In2O5 (Ima2): optical gap 2.94 eV (at an unstated temperature, by diffuse reflectance spectroscopy, on a polycrystal)."], "structure": {"cell": {"a": 10.415, "b": 5.986, "c": 10.404, "beta": 113.13}, "sites": [["Ba", "4c", 0.25, 0.25, 0], ["Ba", "4e", 0, 0.2306, 0.25], ["In", "8f", 0.1385, 0.2297, 0.6383], ["O", "4a", 0, 0, 0], ["O", "4d", 0.25, 0.25, 0.5], ["O", "4e", 0, 0.7479, 0.25], ["O", "8f", 0.2011, 0.445, 0.2052]], "relaxed_in": "r²SCAN", "starting_structure": "a calculated one from the Materials Project"}, "ground_state": {"method": "r²SCAN", "program": "dft", "energy_above_hull_meV_per_atom": 34, "magnetic_order": "none"}, "notes_on_the_results": {"notes": ["Without the coupling, neither edge is a threefold level that lies clear of the other bands, so no split-off energy is given.", "The remaining notes are on the crystal's structure and ground state.", "Another structure of this formula, one from the Materials Project in space group Ima2, lies 33 meV per atom below the crystal."]}, "run_times": {"this_property": ["r²SCAN+SOC single point with band energies (18 atoms, 32 k-points, with a search for the band edges over many further k-points): 21 s on 16 vCPUs (AMD EPYC)."]}}